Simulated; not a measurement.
{"step": "SiHOCH(CH2N(CH3)2)(CH3)* → dmap* + SiH*", "abbreviations": {"dmap": "1-dimethylamino-2-propoxide, C5H12NO"}, "face": "NiSi(010)", "about": "Part of a network of reactions for the thermal atomic layer deposition of NiSi on itself. The slab was cut from the crystal at rev-vdW-DF2's lattice (a = 5.156, b = 3.364, c = 5.600 Å), and is 6.7 Å thick, with its lowest 40% of atoms held and Ni and Si outermost. In rev-vdW-DF2 its surface energy is 16% above that of the lowest face that was tried, (111), at chemical potentials midway between those of the film's equilibria with its two neighbouring solids. In rev-vdW-DF2's tests of this slab with Cl, CO and an adatom, a finer k-mesh than the energies' moved an energy of adsorption by up to 0.01 eV (0.9%), a wider cell (where the site was the same) by 0.05 eV (3.9%), and more held layers by 0.03 eV (2.3%), where the percentages are of those energies' mean size. Large adsorbates in the wide cell also shift the top atoms sideways, by up to 0.5 Å, which those tests don't cover. ", "method": "Plane-wave PAW DFT in our DFT code. rev-vdW-DF2 made the structures and vibrations, from starts that learned potentials proposed, and r²SCAN+rVV10, optB88-vdW and RPBE are single points on those structures. optB88-vdW is close kin to rev-vdW-DF2, so their agreement shows little, and RPBE has no dispersion, so it binds large fragments too weakly. A star marks what is adsorbed. Each fragment is alone in its cell on a clean face, where a film that grows is crowded and rough. Energies are electronic, with no zero-point energy unless they say so. The slab is Ni40Si40, with its lowest 32 atoms held, in a cell of 1.16 nm² by 25 Å, with a dipole correction. Its k-mesh is 2×2 shifted for structures and 3×3 shifted for energies, which are extrapolated from a Gaussian smearing of 0.2 eV. Each energy had a search for lower electronic states. rev-vdW-DF2's also tested for a magnet, and the other methods have spin only where it found one. Wavenumbers are with the slab held still, so by the reduced mass the stretch of a bond to one of its atoms is too low, by up to about half where that atom is much the lighter. Reactants and products are each at their lowest found, and apart, from runs that aren't among those timed here. Atoms count as bonded within 1.22 times the sum of their covalent radii plus 0.1 Å, and hollows of different stacking aren't told apart.", "search": "The learned potential PET-MAD began 18 scans and 40 guesses with the bonds half made, and refined the lowest, which it also tried at 24 other places. Another learned potential climbed from 32 copies of the lowest tops. DFT tried 2 of the lowest paths, and a lower one may exist. Moves between sites and conformers are taken to be faster than the step. One calculator jumped between all these structures, which is the likely cause of any warning on its trajectory's energy.", "known_errors": ["Against 15 barriers of small molecules on Ru, Rh, Ir and NiAl, derived from measurements (three are those of functionals that match molecular beams, one of them RPBE), the mean absolute error was 0.41 eV (46% of the mean size) in rev-vdW-DF2, 0.50 (55%) in r²SCAN+rVV10, 0.35 (39%) in optB88-vdW and 0.16 (18%) in RPBE. On average rev-vdW-DF2 put the 7 from the gas 0.56 eV (77%) too low, the 5 splittings on the surface 0.29 eV (31%) too low and the 3 recombinations 0.28 eV (22%) too high. In rev-vdW-DF2, 29 differences between them of over 0.2 eV (0.87 on average) were 58% off, and 86% had the right sign. So rev-vdW-DF2 missed our pass mark (0.2 eV and 25%, with differences under 50% off and 85% right in sign). RPBE met it. Trends between faces are barely tested. No measured case had a halogen, a precursor or a large ligand, or was on Mo or a silicide.", "A random 162 steps were searched again on PET-MAD alone, about three times as hard and from another seed. In rev-vdW-DF2 its top was over 0.1 eV lower (about 14% of a typical barrier) in 24, and that much higher in 11. Only 10 of the lower ones were converged saddles that lead to the products, and those were at most 0.5 eV lower.", "As a test of the program alone, VASP made r²SCAN+rVV10 single points on the same structures for 1099 steps of smaller fragments without spin. Its barriers differed from our DFT code's by a mean 0.004 eV (0.6% of their mean size), and by at most 0.03."], "outcome": "The top is a saddle that was converged on DFT's forces, with a negative curvature along its mode. DFT relaxations from its two sides gave the structures before and after it. Those could stop at 0.05 eV/Å, so either may be a shelf and no true minimum.", "top_above_the_reactants_eV": {"rev-vdW-DF2": 0.02, "r²SCAN+rVV10": 0.06, "optB88-vdW": 0.09, "RPBE": 0.19, "range": "0.17 eV, of values near zero (0.07 eV without RPBE)"}, "reaction_energy_eV": {"rev-vdW-DF2": -0.45, "r²SCAN+rVV10": -0.5, "optB88-vdW": -0.4, "RPBE": -0.47, "range": "0.10 eV, 22% of their mean size (0.10 eV without RPBE)", "signs": "agree"}, "rates": {"about": "By transition-state theory, at kT/h over the highest in free energy of the top and the two sides, with no tunnelling, diffusion or count of equivalent paths. Where two fragments meet, a constant is per site, and is to be multiplied by both coverages. The adsorbate's atoms vibrate harmonically on a rigid slab, with imaginary modes and those under 50 cm⁻¹ raised to that, which understates the entropy of what is loosely bound.", "°C": [200, 300, 400], "forward": {"rev-vdW-DF2_zero_point_change_to_the_top_eV": 0.0, "rev-vdW-DF2_prefactor_over_the_top_at_300_°C_per_s": "2.1e+12", "log10_rate_constant_per_s": {"rev-vdW-DF2": [12.1, 12.2, 12.2], "r²SCAN+rVV10": [11.7, 11.8, 11.9], "optB88-vdW": [11.4, 11.6, 11.7], "RPBE": [10.4, 10.7, 11.0], "range": [1.7, 1.5, 1.2], "range_without_RPBE": [0.7, 0.6, 0.5]}}, "backward": {"rev-vdW-DF2_zero_point_change_to_the_top_eV": 0.0, "rev-vdW-DF2_prefactor_over_the_top_at_300_°C_per_s": "1.7e+12", "log10_rate_constant_per_s": {"rev-vdW-DF2": [7.2, 8.0, 8.7], "r²SCAN+rVV10": [6.3, 7.3, 8.0], "optB88-vdW": [7.0, 7.9, 8.5], "RPBE": [5.2, 6.4, 7.3], "range": [2.0, 1.6, 1.4], "range_without_RPBE": [0.9, 0.7, 0.7]}}}, "in_rev-vdW-DF2": {"apart": {"SiHOCH(CH2N(CH3)2)(CH3)*": "N to 1 Si; Si to 2 Si", "dmap*": "O to 1 Si; N to 1 Si", "SiH*": "Si to 2 Ni and 2 Si"}, "along_the_path": {"before": {"eV_against_the_top_on_the_structures_mesh": 0.0, "parting_O19–Si20_Å": 1.98, "bonded": "N to 1 Si; O to 1 Si; Si to 1 Ni and 2 Si"}, "top": {"eV_against_the_top_on_the_structures_mesh": 0.0, "parting_O19–Si20_Å": 2.11, "bonded": "N to 1 Si; O to 1 Si; Si to 1 Ni and 2 Si"}, "after": {"eV_against_the_top_on_the_structures_mesh": -0.2, "parting_O19–Si20_Å": 2.96, "bonded": "N to 1 Si; O to 1 Si; Si to 1 Ni and 2 Si"}}, "at_the_top": {"bonds_to_the_slab_Å": {"N10–Si(s)": [2.16], "O19–Si(s)": [1.8], "Si20–Ni(s)": [2.25], "Si20–Si(s)": [2.33, 2.7]}, "own_bonds_Å": {"C1–C5": 1.52, "C5–C7": 1.54, "C7–N10": 1.49, "N10–C11": 1.49, "N10–C15": 1.49, "C5–O19": 1.46, "O19–Si20": 2.11, "Si20–H21": 1.5}, "bader_charge_e": -0.42, "bader_charges_e": {"C1": 0.03, "C5": 0.42, "C7": 0.28, "N10": -1.07, "C11": 0.27, "C15": 0.27, "O19": -1.33, "Si20": 1.07}, "work_function_eV": {"clean": 5.01, "with_it": 3.56}, "d_band_centre_of_the_bonded_atoms_when_clean_eV": -1.77, "largest_move_of_a_slab_atom_Å": 0.23, "wavenumbers_cm-1": "50i 74 82 104 156 165 218 233 246 262 284 292 310 324 330 366 405 433 471 510 524 568 725 807 819 895 904 978 996 1026 1072 1086 1114 1140 1165 1217 1262 1287 1321 1353 1364 1382 1407 1414 1425 1427 1432 1441 1442 1452 2070 2703 2895 2915 2920 2942 2949 2995 3006 3017 3025 3028 3035", "structure_Å": "C1 0.00 0.00 3.50; H2 0.83 -0.16 4.20; H3 -0.42 -0.97 3.20; H4 -0.79 0.56 4.01; C5 0.46 0.79 2.29; H6 -0.38 0.86 1.55; C7 0.95 2.20 2.65; H8 1.93 2.39 2.18; H9 1.09 2.28 3.75; N10 0.05 3.31 2.22; C11 -1.29 3.17 2.84; H12 -1.19 3.12 3.94; H13 -1.79 2.26 2.47; H14 -1.91 4.03 2.55; C15 0.64 4.58 2.70; H16 0.67 4.58 3.80; H17 0.02 5.42 2.35; H18 1.66 4.69 2.30; O19 1.56 0.11 1.60; Si20 1.64 -1.99 1.36; H21 1.58 -2.23 2.84; Si(s) -0.28 3.42 0.09; Si(s) 2.02 0.75 -0.01; Si(s) 1.82 -4.39 0.13; Si(s) -0.25 -1.74 0.00; Ni(s) 3.34 -2.61 0.02"}}, "run_times": ["a search for a fragment's poses with the learned potential PET-MAD (101 atoms): 825 s on 16 vCPUs (AMD EPYC).", "a search for a step's saddles with the learned potential PET-MAD (101 atoms): 2,684 s on 16 vCPUs (Intel Xeon).", "rev-vdW-DF2 search for a saddle and its ends in our DFT code, with the learned potential PET-MAD choosing the steps (101 atoms): 622 s on 16 vCPUs (AMD EPYC).", "rev-vdW-DF2 relaxation of a slab in our DFT code (80 atoms): 40 s on 16 vCPUs (Intel Xeon).", "rev-vdW-DF2 single point on a slab in our DFT code, with a search for lower electronic states, 3 runs (80 to 101 atoms): 38 to 545 s each on 16 vCPUs (AMD EPYC, Intel Xeon).", "r²SCAN+rVV10 single point on a slab in our DFT code, with a search for lower electronic states, 2 runs (80 to 101 atoms): 200 to 477 s each on 16 vCPUs (AMD EPYC, Intel Xeon).", "optB88-vdW single point on a slab in our DFT code, with a search for lower electronic states, 2 runs (80 to 101 atoms): 35 to 126 s each on 16 vCPUs (AMD EPYC, Intel Xeon).", "RPBE single point on a slab in our DFT code, with a search for lower electronic states, 2 runs (80 to 101 atoms): 28 to 113 s each on 16 vCPUs (AMD EPYC, Intel Xeon).", "searches for saddles and their ends with a learned potential, and not DFT (101 atoms): 16 s on one shared H100.", "rev-vdW-DF2 force constants of an adsorbate by finite differences in our DFT code, 4 runs (101 atoms): 526 to 1,089 s each on 16 vCPUs (AMD EPYC, Intel Xeon)."]}